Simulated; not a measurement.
{"step": "Mo((CH3)3CNH)((CH3)3CN)(NH)* → Mo((CH3)3CNH)((CH3)3CN)N* + H*", "face": "β-Mo₂N(001)", "about": "Part of a network of reactions for the thermal atomic layer deposition of Mo2N on itself. The slab was cut from the crystal at rev-vdW-DF2's lattice (a = 4.244, c = 7.987 Å), and is 10.3 Å thick, with its lowest 67% of atoms held and Mo and N outermost. In rev-vdW-DF2 it had the lowest surface energy of 12 endings with the film's own formula, of 8 low-index faces that aren't polar, each in its smallest cell. In rev-vdW-DF2's tests of this slab with Cl, CO and an adatom, a finer k-mesh than the energies' moved an energy of adsorption by up to 0.03 eV (1.3%), a wider cell (where the site was the same) by 0.01 eV (0.4%), and more held layers by 0.01 eV (0.6%), where the percentages are of those energies' mean size. In rev-vdW-DF2 3.5% of the bulk crystal's phonon modes are imaginary, down to 125i cm⁻¹, so it may distort, though this slab didn't. By that functional's static energies this ending would take up more N wherever the film is stable, so a lone fragment here binds to a face that would probably be partly covered. Vibrations are taken on a rigid slab, so by the reduced mass the stretch of a bond to one of its N, other than H's, can be a quarter or more too low. The film is taken to be this form of the crystal, though it may grow in another, or be amorphous.", "method": "Plane-wave PAW DFT in our DFT code. rev-vdW-DF2 made the structures and vibrations, from starts that learned potentials proposed, and r²SCAN+rVV10, optB88-vdW and RPBE are single points on those structures. optB88-vdW is close kin to rev-vdW-DF2, so their agreement shows little, and RPBE has no dispersion, so it binds large fragments too weakly. A star marks what is adsorbed. Each fragment is alone in its cell on a clean face, where a film that grows is crowded and rough. Energies are electronic, with no zero-point energy unless they say so. The slab is Mo108N54, with its lowest 108 atoms held, in a cell of 1.62 nm² by 30 Å, with a dipole correction. Its k-mesh is 2×2 shifted for structures and 2×2 shifted for energies, which are extrapolated from a Gaussian smearing of 0.2 eV. Each energy had a search for lower electronic states. rev-vdW-DF2's also tested for a magnet, and the other methods have spin only where it found one. Wavenumbers are with the slab held still, so by the reduced mass the stretch of a bond to one of its atoms is too low, by up to about half where that atom is much the lighter. Reactants and products are each at their lowest found, and apart, from runs that aren't among those timed here. Atoms count as bonded within 1.22 times the sum of their covalent radii plus 0.1 Å, and hollows of different stacking aren't told apart.", "search": "The learned potential PET-MAD began 18 scans and 40 guesses with the bonds half made, and refined the lowest, which it also tried at 24 other places. Another learned potential climbed from 32 copies of the lowest tops. DFT tried 3 of the lowest paths, and a lower one may exist. Moves between sites and conformers are taken to be faster than the step. One calculator jumped between all these structures, which is the likely cause of any warning on its trajectory's energy.", "known_errors": ["Against 15 barriers of small molecules on Ru, Rh, Ir and NiAl, derived from measurements (three are those of functionals that match molecular beams, one of them RPBE), the mean absolute error was 0.41 eV (46% of the mean size) in rev-vdW-DF2, 0.50 (55%) in r²SCAN+rVV10, 0.35 (39%) in optB88-vdW and 0.16 (18%) in RPBE. On average rev-vdW-DF2 put the 7 from the gas 0.56 eV (77%) too low, the 5 splittings on the surface 0.29 eV (31%) too low and the 3 recombinations 0.28 eV (22%) too high. In rev-vdW-DF2, 29 differences between them of over 0.2 eV (0.87 on average) were 58% off, and 86% had the right sign. So rev-vdW-DF2 missed our pass mark (0.2 eV and 25%, with differences under 50% off and 85% right in sign). RPBE met it. Trends between faces are barely tested. No measured case had a halogen, a precursor or a large ligand, or was on Mo or a silicide.", "In all 26 whole reactions that were checked against tabulated enthalpies (of metal halides, carbonyls and RuO₄), all four methods put the way from the gaseous precursor to the film too far uphill, by a mean 1.6 to 1.9 eV a molecule (47% to 57% of the mean size). Their spread doesn't show this error, and how it's shared among the steps is unknown.", "A random 162 steps were searched again on PET-MAD alone, about three times as hard and from another seed. In rev-vdW-DF2 its top was over 0.1 eV lower (about 14% of a typical barrier) in 24, and that much higher in 11. Only 10 of the lower ones were converged saddles that lead to the products, and those were at most 0.5 eV lower.", "As a test of the program alone, VASP made r²SCAN+rVV10 single points on the same structures for 1099 steps of smaller fragments without spin. Its barriers differed from our DFT code's by a mean 0.004 eV (0.6% of their mean size), and by at most 0.03."], "outcome": "The top is a saddle that was converged on DFT's forces, with a negative curvature along its mode. DFT relaxations from its two sides gave the structures before and after it. Those could stop at 0.05 eV/Å, so either may be a shelf and no true minimum.", "top_above_the_reactants_eV": {"rev-vdW-DF2": 0.89, "r²SCAN+rVV10": 0.9, "optB88-vdW": 0.93, "RPBE": 0.92, "range": "0.04 eV, 4% of their mean size (0.04 eV without RPBE)"}, "reaction_energy_eV": {"rev-vdW-DF2": -0.13, "r²SCAN+rVV10": -0.15, "optB88-vdW": -0.09, "RPBE": -0.06, "range": "0.09 eV, 84% of their mean size (0.06 eV without RPBE)", "signs": "agree"}, "rates": {"about": "By transition-state theory, at kT/h over the highest in free energy of the top and the two sides, with no tunnelling, diffusion or count of equivalent paths. Where two fragments meet, a constant is per site, and is to be multiplied by both coverages. The adsorbate's atoms vibrate harmonically on a rigid slab, with imaginary modes and those under 50 cm⁻¹ raised to that, which understates the entropy of what is loosely bound.", "°C": [200, 300, 400], "forward": {"rev-vdW-DF2_zero_point_change_to_the_top_eV": -0.17, "rev-vdW-DF2_prefactor_over_the_top_at_300_°C_per_s": "9.0e+12", "log10_rate_constant_per_s": {"rev-vdW-DF2": [5.2, 6.6, 7.6], "r²SCAN+rVV10": [5.1, 6.5, 7.5], "optB88-vdW": [4.8, 6.3, 7.3], "RPBE": [4.9, 6.3, 7.4], "range": [0.4, 0.3, 0.3], "range_without_RPBE": [0.4, 0.3, 0.3]}}, "backward": {"rev-vdW-DF2_zero_point_change_to_the_top_eV": -0.02, "rev-vdW-DF2_prefactor_over_the_top_at_300_°C_per_s": "1.1e+13", "log10_rate_constant_per_s": {"rev-vdW-DF2": [2.3, 4.2, 5.6], "r²SCAN+rVV10": [2.0, 3.9, 5.3], "optB88-vdW": [2.4, 4.3, 5.6], "RPBE": [2.7, 4.5, 5.8], "range": [0.7, 0.6, 0.5], "range_without_RPBE": [0.4, 0.4, 0.3]}}}, "in_rev-vdW-DF2": {"apart": {"Mo((CH3)3CNH)((CH3)3CN)(NH)*": "Mo to 4 Mo; N to 1 Mo (×3)", "Mo((CH3)3CNH)((CH3)3CN)N*": "Mo to 4 Mo; N to 1 Mo (×3)", "H*": "H to 4 Mo"}, "along_the_path": {"before": {"eV_against_the_top_on_the_structures_mesh": -0.9, "parting_N31–H32_Å": 1.03, "bonded": "Mo to 4 Mo; N to 1 Mo (×3)"}, "top": {"eV_against_the_top_on_the_structures_mesh": 0.0, "parting_N31–H32_Å": 1.41, "bonded": "Mo to 4 Mo; N to 1 Mo (×3); H to 1 Mo"}, "after": {"eV_against_the_top_on_the_structures_mesh": -0.98, "parting_N31–H32_Å": 2.88, "bonded": "Mo to 4 Mo; N to 1 Mo (×3); H to 5 Mo"}}, "at_the_top": {"bonds_to_the_slab_Å": {"Mo1–Mo(s)": [2.67, 2.76, 2.85, 3.19], "N15–Mo(s)": [2.23], "N30–Mo(s)": [1.99], "N31–Mo(s)": [2.09], "H32–Mo(s)": [1.89]}, "own_bonds_Å": {"C2–C6": 1.54, "C6–C7": 1.53, "C6–C11": 1.53, "Mo1–N15": 2.13, "C6–N15": 1.5, "C17–C21": 1.54, "C21–C22": 1.54, "C21–C26": 1.54, "Mo1–N30": 1.96, "C21–N30": 1.46, "Mo1–N31": 1.8}, "bader_charge_e": -1.09, "bader_charges_e": {"Mo1": 1.28, "C2": 0.01, "C6": 0.34, "C7": 0.01, "C11": 0.01, "N15": -1.15, "C17": 0.01, "C21": 0.38, "C22": 0.01, "C26": 0.01, "N30": -1.15, "N31": -1.0}, "work_function_eV": {"clean": 4.16, "with_it": 3.53}, "d_band_centre_of_the_bonded_atoms_when_clean_eV": -0.31, "largest_move_of_a_slab_atom_Å": 0.19, "wavenumbers_cm-1": "1266i 43 66 67 67 73 82 104 134 175 186 209 210 233 243 251 263 268 289 293 299 315 320 353 366 382 384 403 460 480 507 530 568 576 624 744 754 765 770 876 879 888 897 910 919 931 983 990 991 1007 1015 1151 1155 1164 1184 1193 1202 1275 1297 1299 1315 1334 1336 1348 1361 1405 1406 1410 1411 1416 1423 1425 1434 1441 1444 1448 1454 2771 2801 2828 2881 2920 2924 2956 2961 2962 2977 2988 2994 2995 2997 3002 3008 3010 3028 3304", "structure_Å": "Mo1 0.00 0.00 1.75; C2 0.03 -2.15 4.44; H3 -0.70 -1.33 4.35; H4 1.01 -1.72 4.70; H5 -0.29 -2.80 5.26; C6 0.12 -2.93 3.11; C7 1.09 -4.11 3.26; H8 1.17 -4.65 2.30; H9 2.09 -3.76 3.56; H10 0.73 -4.82 4.02; C11 -1.28 -3.44 2.75; H12 -1.19 -4.16 1.89; H13 -1.95 -2.62 2.49; H14 -1.71 -4.02 3.58; N15 0.64 -2.01 2.05; H16 1.67 -2.03 2.14; C17 -0.98 3.67 2.86; H18 -1.85 3.01 2.78; H19 -0.91 4.31 1.95; H20 -1.13 4.35 3.72; C21 0.32 2.85 3.00; C22 1.54 3.78 2.99; H23 1.51 4.50 3.83; H24 1.56 4.37 2.05; H25 2.47 3.19 3.05; C26 0.27 2.07 4.33; H27 -0.62 1.41 4.35; H28 1.18 1.45 4.43; H29 0.21 2.75 5.19; N30 0.42 1.91 1.89; N31 -1.79 -0.08 1.85; H32 -2.95 -0.50 1.16; Mo(s) -1.78 -0.02 -0.24; Mo(s) 2.43 0.00 -0.31; Mo(s) 0.44 -2.06 -0.16; Mo(s) 0.39 2.01 -0.09"}}, "notes": ["Whatever has over nine atoms other than H is in a wider cell than the rest. Each energy is taken against its own cell's clean slab."], "run_times": ["a search for a fragment's poses with the learned potential PET-MAD (194 atoms): 1,898 s on 16 vCPUs (AMD EPYC).", "a search for a step's saddles with the learned potential PET-MAD (194 atoms): 2,343 s on 16 vCPUs (Intel Xeon).", "rev-vdW-DF2 search for a saddle and its ends in our DFT code, with the learned potential PET-MAD choosing the steps (194 atoms): 4,586 s on 16 vCPUs (AMD EPYC).", "rev-vdW-DF2 relaxation of a slab in our DFT code (162 atoms): 446 s on 16 vCPUs (Intel Xeon).", "rev-vdW-DF2 single point on a slab in our DFT code, with a search for lower electronic states, 3 runs (162 to 194 atoms): 199 to 1,394 s each on 16 vCPUs (AMD EPYC, Intel Xeon).", "r²SCAN+rVV10 single point on a slab in our DFT code, with a search for lower electronic states, 2 runs (162 to 194 atoms): 387 to 519 s each on 16 vCPUs (AMD EPYC, Intel Xeon).", "optB88-vdW single point on a slab in our DFT code, with a search for lower electronic states, 2 runs (162 to 194 atoms): 121 to 258 s each on 16 vCPUs (AMD EPYC, Intel Xeon).", "RPBE single point on a slab in our DFT code, with a search for lower electronic states, 2 runs (162 to 194 atoms): 101 to 132 s each on 16 vCPUs (Intel Xeon).", "searches for saddles and their ends with a learned potential, and not DFT (194 atoms): 23 s on one shared H100.", "rev-vdW-DF2 force constants of an adsorbate by finite differences in our DFT code, 6 runs (194 atoms): 1,655 to 4,203 s each on 16 vCPUs (AMD EPYC, Intel Xeon)."]}